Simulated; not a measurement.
{"formula": "Sb2Te3", "space_group": "R-3m", "property": "the optical frequencies, with the atoms that move in each", "method": {"name": "lattice dynamics at Γ, starting from the crystal as relaxed in PBEsol", "program": "our DFT code", "run_in": "PBEsol", "as_run": ["Our DFT code calculated the vibrations at Γ by perturbation theory in PBEsol, for the relaxed crystal."], "in_general": "The harmonic frequencies at the zone centre of the primitive cell are calculated in the ground state's own method and magnetic order, for a metal or an insulator. They leave out the longitudinal shift, anharmonicity and the rest of the zone, so they can't show that a crystal is stable. Against 15 or more crystals' measurements, r²SCAN's and HSE06's highest frequency was typically 2 or 3% off, more if soft. Our DFT code gives the force constants, or VASP the forces on displaced atoms, from which our own scripts take them. The scripts impose the crystal's symmetry and the acoustic sum rule, and find the modes."}, "notes": ["Our DFT code calculated the vibrations at Γ by perturbation theory in PBEsol, for the relaxed crystal."], "values": {"lowest_optical_vibration_at_Γ_in_cm⁻¹": 50, "highest_vibration_at_Γ_without_the_longitudinal_shift_in_cm⁻¹": 165}, "structure": {"cell": {"a": 4.269, "c": 29.93}, "sites": [["Sb", "6c", 0, 0, 0.3987], ["Te", "3a", 0, 0, 0], ["Te", "6c", 0, 0, 0.211]], "relaxed_in": "PBEsol", "starting_structure": "a measured one from the Crystallography Open Database"}, "notes_on_the_results": {"notes": ["Optical vibrations at Γ in cm⁻¹, each with the element that has the largest share of its kinetic energy: 50 (×2, 56% Sb), 69 (66% Te), 71 (×2, 60% Sb), 100 (×2, 99% Te), 107 (97% Te), 117 (×2, 56% Te), 148 (58% Sb), 165 (66% Sb).", "Each element's frequency in cm⁻¹, if one of its atoms moved in every primitive cell, all in step, with the other atoms held, as a root mean square over sites and directions: Sb 95 and Te 91. The root mean square of all the frequencies at Γ, with the three acoustic ones as zero, is 92 cm⁻¹."]}, "run_times": {"this_calculation": ["Our DFT code, PBEsol DFPT Γ-point phonons with their ground state (5 atoms, 722 k-points): 2.4 min on 16 vCPUs (Intel Xeon)."]}}